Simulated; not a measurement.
{"material": "monolayer MoSi₂N₄ on Ta(111)", "family": "contacts to monolayer semiconductors", "design": {"channel": "MoSi2N4", "contact": "Ta", "face": "(111)"}, "system": "monolayer MoSi₂N₄ on Ta(111)", "channel": "MoSi₂N₄", "contact": "Ta", "contact_structure": "bcc", "contact_face": "(111)", "method": "One unstrained sheet on a slab of the contact, relaxed in r²SCAN+rVV10 by our DFT code, with 0.1 eV of Gaussian smearing, from a structure that the learned potential PET-MAD had chosen and relaxed. The free sheet's HSE06 band edges, with spin–orbit shifts from r²SCAN in VASP, are placed by the electrostatic potential at the sheet's innermost atoms. The values are the cells' weighted mean.", "check_against_measurements": {"summary": "Against published spectra of 18 monolayers on clean conductors (such as those of Bruix et al.), hole barriers were 0.20 eV off (root mean square, and 0.64 at worst), and the change from one channel to another 0.13 eV off, while three monolayer transistors' electron barriers (Xing et al. and Liu et al.) were 0.16 to 0.63 eV under the calculated ones. The change from one contact to another is much less sure: in those spectra it was 0.23 eV off, no better than predicting no change (0.20), and in devices, mostly of thicker flakes that were calculated as one sheet, it was 0.34 eV off against 0.42, a gain that rests on one laboratory's series, with only 5 of 14 large calculated changes measured at half their size or more. One more measured contact gave no result, as its relaxation didn't settle. A later comparison, with one spectrum each of MoSSe, WSSe, PtTe₂, phosphorene, arsenene and PbI₂ (such as that of Sakano et al.), was worse: their hole barriers were 0.38 eV off (0.73 for phosphorene), and a change of channel 0.41 eV, against 0.73 for predicting none. Beyond those, only the dichalcogenides of Mo and W, PtSe₂, InSe and GaSe were compared. The other properties, the metallic compounds and most of the other contacts weren't.", "properties": {"electron barrier": {"bar": "missed, with an error of 0.23 eV in a change of contact in spectra, against 0.20 for predicting no change, though it met the bar in devices and, over all the spectra, for a change of channel", "least_change_taken_as_resolved": "0.45 eV"}, "hole barrier": {"bar": "missed, with an error of 0.23 eV in a change of contact in spectra, against 0.20 for predicting no change, though it met the bar in devices and, over all the spectra, for a change of channel", "least_change_taken_as_resolved": "0.45 eV"}}, "failed": {"a barrier's change between two contacts, against spectra": "an error in a change of 0.23 eV, against a bar of 0.40 and 0.20 for predicting no change, though it beat that against devices"}}, "limits": "This is an ideal, clean and static contact to an undoped sheet, unlike a metal that is evaporated straight onto one. The free sheet's edges are moved rigidly, which leaves out the contact's screening of the gap and the mixing of their states. Barriers read from transistors can be far lower. Only pure Fe, Co and Ni have spin, and no charge density wave is looked for, though a contact's free top layer can relax into one. The sheet can shift one thin slab's work function by up to about 0.3 eV.", "caution": "Some of these results are doubtful; see the notes after them.", "definitions": "The electron barrier is the sheet's conduction edge less the Fermi level, and the hole barrier the Fermi level less its valence edge. The spacing is between the two facing planes of atoms. The work of separation parts the two without letting either relax.", "free_sheet": {"structure": "MoSi₂N₄ type (α₁)", "lattice_A": [2.889, 2.889], "ionisation_energy_eV": 5.873, "electron_affinity_eV": 3.496}, "values": {"electron_barrier_eV": -0.049, "hole_barrier_eV": 2.426, "work_function_of_slab_underside_eV": 3.939, "vacuum_level_change_on_adding_sheet_eV": -0.53, "rigid_work_of_separation_J_per_m2": 0.618, "spacing_between_outer_planes_A": 2.531}, "cells": [{"contact_thickness": "8 planes", "contact_strains": [0.0212, 0.0212], "area_A2": 137.36, "weight": 0.5, "values": {"electron_barrier_eV": -0.059, "hole_barrier_eV": 2.436, "work_function_of_slab_underside_eV": 3.919, "vacuum_level_change_on_adding_sheet_eV": -0.522, "rigid_work_of_separation_J_per_m2": 0.653, "spacing_between_outer_planes_A": 2.472}, "largest_force_eV_per_A": 0.018, "structure_from_learned_potential": {"cell_A": [[-1.445, -12.511, 0.0], [10.113, -7.507, 0.0], [0.0, 0.0, 29.406]], "symbols": ["Mo", "N", "Si", "N", "N", "Si", "N", "Mo", "N", "Si", "N", "N", "Si", "N", "Mo", "N", "Si", "N", "N", "Si", "N", "Mo", "N", "Si", "N", "N", "Si", "N", "Mo", "N", "Si", "N", "N", "Si", "N", "Mo", "N", "Si", "N", "N", "Si", "N", "Mo", "N", "Si", "N", "N", "Si", "N", "Mo", "N", "Si", "N", "N", "Si", "N", "Mo", "N", "Si", "N", "N", "Si", "N", "Mo", "N", "Si", "N", "N", "Si", "N", "Mo", "N", "Si", "N", "N", "Si", "N", "Mo", "N", "Si", "N", "N", "Si", "N", "Mo", "N", "Si", "N", "N", "Si", "N", "Mo", "N", "Si", "N", "N", "Si", "N", "Mo", "N", "Si", "N", "N", "Si", "N", "Mo", "N", "Si", "N", "N", "Si", "N", "Mo", "N", "Si", "N", "N", "Si", "N", "Mo", "N", "Si", "N", "N", "Si", "N", "Mo", "N", "Si", "N", "N", "Si", "N", "Ta", "Ta", "Ta", "Ta", "Ta", "Ta", "Ta", "Ta", "Ta", "Ta", "Ta", "Ta", "Ta", "Ta", "Ta", "Ta", "Ta", "Ta", "Ta", "Ta", "Ta", "Ta", "Ta", "Ta", "Ta", "Ta", "Ta", "Ta", "Ta", "Ta", "Ta", "Ta", "Ta", "Ta", "Ta", "Ta", "Ta", "Ta", "Ta", "Ta", "Ta", "Ta", "Ta", "Ta", "Ta", "Ta", "Ta", "Ta", "Ta", "Ta", "Ta", "Ta", "Ta", "Ta", "Ta", "Ta"], "positions_A": [[5.776, -26.707, 18.912], [5.774, -25.039, 20.167], [5.775, -25.042, 21.904], [7.22, -25.876, 22.406], [5.762, -25.026, 17.63], [5.779, -25.055, 15.936], [7.229, -25.88, 15.458], [4.329, -24.211, 18.912], [4.332, -22.538, 20.167], [4.33, -22.54, 21.903], [5.776, -23.373, 22.406], [4.346, -22.539, 17.659], [4.311, -22.531, 15.979], [5.752, -23.367, 15.322], [2.886, -21.704, 18.912], [2.884, -20.039, 20.162], [2.885, -20.038, 21.9], [4.33, -20.87, 22.403], [2.868, -20.044, 17.614], [2.884, -20.056, 15.916], [4.33, -20.883, 15.389], [10.105, -29.208, 18.904], [10.109, -27.542, 20.162], [10.109, -27.544, 21.9], [11.554, -28.377, 22.404], [10.114, -27.525, 17.615], [10.099, -27.531, 15.919], [11.528, -28.409, 15.342], [8.668, -26.711, 18.913], [8.666, -25.04, 20.168], [8.664, -25.042, 21.904], [10.11, -25.876, 22.404], [8.674, -25.038, 17.664], [8.654, -25.04, 15.987], [10.1, -25.836, 15.345], [7.219, -24.205, 18.906], [7.22, -22.541, 20.161], [7.219, -22.54, 21.9], [8.664, -23.372, 22.404], [7.218, -22.552, 17.597], [7.237, -22.535, 15.893], [8.685, -23.402, 15.349], [5.783, -21.706, 18.903], [5.775, -20.038, 20.161], [5.775, -20.038, 21.899], [7.219, -20.872, 22.403], [5.78, -20.037, 17.618], [5.779, -20.043, 15.916], [7.253, -20.852, 15.385], [4.329, -19.212, 18.905], [4.331, -17.538, 20.167], [4.33, -17.536, 21.902], [5.776, -18.369, 22.403], [4.329, -17.545, 17.665], [4.344, -17.526, 15.989], [5.746, -18.371, 15.352], [2.885, -16.704, 18.913], [2.883, -15.032, 20.167], [2.885, -15.033, 21.903], [4.33, -15.867, 22.405], [2.878, -15.02, 17.656], [2.892, -15.059, 15.976], [4.331, -15.873, 15.459], [11.555, -26.711, 18.9], [11.556, -25.043, 20.162], [11.553, -25.043, 21.9], [12.998, -25.876, 22.404], [11.569, -25.054, 17.615], [11.574, -25.039, 15.918], [13.043, -25.886, 15.344], [10.118, -24.207, 18.906], [10.109, -22.539, 20.162], [10.109, -22.54, 21.9], [11.553, -23.374, 22.404], [10.107, -22.537, 17.62], [10.115, -22.538, 15.919], [11.567, -23.374, 15.389], [8.664, -21.714, 18.907], [8.664, -20.038, 20.168], [8.664, -20.038, 21.902], [10.11, -20.872, 22.403], [8.665, -20.037, 17.687], [8.668, -20.04, 16.021], [10.079, -20.858, 15.387], [7.216, -19.199, 18.906], [7.218, -17.535, 20.16], [7.219, -17.536, 21.899], [8.664, -18.368, 22.402], [7.212, -17.527, 17.595], [7.222, -17.552, 15.89], [8.671, -18.41, 15.379], [5.781, -16.702, 18.905], [5.778, -15.033, 20.166], [5.775, -15.034, 21.903], [7.22, -15.868, 22.405], [5.797, -15.028, 17.631], [5.768, -15.028, 15.937], [7.242, -15.848, 15.322], [4.335, -14.202, 18.911], [4.329, -12.533, 20.166], [4.329, -12.531, 21.903], [5.775, -13.365, 22.406], [4.325, -12.551, 17.631], [4.345, -12.525, 15.937], [5.778, -13.366, 15.353], [2.885, -11.701, 18.905], [2.883, -10.028, 20.167], [2.885, -10.029, 21.902], [4.33, -10.862, 22.405], [2.878, -10.022, 17.662], [2.893, -10.044, 15.985], [4.333, -10.858, 15.458], [11.551, -21.701, 18.903], [11.554, -20.036, 20.161], [11.553, -20.038, 21.9], [12.997, -20.871, 22.406], [11.566, -20.034, 17.598], [11.544, -20.031, 15.894], [13.009, -20.898, 15.322], [10.117, -19.203, 18.907], [10.108, -17.535, 20.161], [10.108, -17.535, 21.899], [11.553, -18.37, 22.403], [10.108, -17.54, 17.618], [10.109, -17.537, 15.916], [11.572, -18.345, 15.35], [8.663, -16.709, 18.902], [8.665, -15.036, 20.167], [8.664, -15.034, 21.903], [10.11, -15.867, 22.403], [8.658, -15.046, 17.658], [8.688, -15.021, 15.98], [10.106, -15.861, 15.39], [-0.006, 0.015, 13.091], [1.036, -4.797, 13.075], [2.189, -9.204, 13.07], [5.425, -6.01, 13.074], [3.04, -13.821, 13.045], [6.738, -10.741, 13.046], [7.551, -15.479, 13.047], [6.777, -18.003, 12.228], [9.311, -10.144, 12.23], [0.196, -7.318, 12.248], [3.67, -4.022, 12.25], [1.241, -11.883, 12.236], [4.795, -8.678, 12.248], [5.776, -13.348, 12.347], [4.953, -15.966, 11.48], [7.43, -8.102, 11.48], [8.462, -12.749, 11.48], [1.857, -2.026, 11.48], [-0.619, -9.89, 11.48], [2.889, -6.672, 11.48], [3.921, -11.32, 11.48], [3.096, -13.941, 10.429], [5.572, -6.077, 10.429], [6.604, -10.724, 10.429], [0.0, 0.0, 10.429], [7.636, -15.371, 10.429], [1.032, -4.647, 10.429], [2.064, -9.294, 10.429], [1.238, -11.915, 9.564], [3.715, -4.051, 9.564], [4.747, -8.698, 9.564], [6.81, -17.992, 9.564], [5.779, -13.345, 9.564], [9.287, -10.128, 9.564], [0.206, -7.268, 9.564], [-0.619, -9.89, 8.439], [1.857, -2.026, 8.439], [2.889, -6.672, 8.439], [4.953, -15.966, 8.439], [3.921, -11.32, 8.439], [7.43, -8.102, 8.439], [8.462, -12.749, 8.439], [7.636, -15.371, 7.722], [-1.445, -12.511, 7.722], [1.032, -4.647, 7.722], [3.096, -13.941, 7.722], [2.064, -9.294, 7.722], [5.572, -6.077, 7.722], [6.604, -10.724, 7.722], [5.779, -13.345, 7.0], [6.81, -17.992, 7.0], [9.287, -10.128, 7.0], [1.238, -11.915, 7.0], [0.206, -7.268, 7.0], [3.715, -4.051, 7.0], [4.747, -8.698, 7.0]]}, "structure_after_dft": {"cell_A": [[-1.445, -12.511, 0.0], [10.113, -7.507, 0.0], [0.0, 0.0, 29.406]], "symbols": ["Mo", "N", "Si", "N", "N", "Si", "N", "Mo", "N", "Si", "N", "N", "Si", "N", "Mo", "N", "Si", "N", "N", "Si", "N", "Mo", "N", "Si", "N", "N", "Si", "N", "Mo", "N", "Si", "N", "N", "Si", "N", "Mo", "N", "Si", "N", "N", "Si", "N", "Mo", "N", "Si", "N", "N", "Si", "N", "Mo", "N", "Si", "N", "N", "Si", "N", "Mo", "N", "Si", "N", "N", "Si", "N", "Mo", "N", "Si", "N", "N", "Si", "N", "Mo", "N", "Si", "N", "N", "Si", "N", "Mo", "N", "Si", "N", "N", "Si", "N", "Mo", "N", "Si", "N", "N", "Si", "N", "Mo", "N", "Si", "N", "N", "Si", "N", "Mo", "N", "Si", "N", "N", "Si", "N", "Mo", "N", "Si", "N", "N", "Si", "N", "Mo", "N", "Si", "N", "N", "Si", "N", "Mo", "N", "Si", "N", "N", "Si", "N", "Mo", "N", "Si", "N", "N", "Si", "N", "Ta", "Ta", "Ta", "Ta", "Ta", "Ta", "Ta", "Ta", "Ta", "Ta", "Ta", "Ta", "Ta", "Ta", "Ta", "Ta", "Ta", "Ta", "Ta", "Ta", "Ta", "Ta", "Ta", "Ta", "Ta", "Ta", "Ta", "Ta", "Ta", "Ta", "Ta", "Ta", "Ta", "Ta", "Ta", "Ta", "Ta", "Ta", "Ta", "Ta", "Ta", "Ta", "Ta", "Ta", "Ta", "Ta", "Ta", "Ta", "Ta", "Ta", "Ta", "Ta", "Ta", "Ta", "Ta", "Ta"], "positions_A": [[5.761, -26.724, 18.946], [5.759, -25.056, 20.186], [5.76, -25.059, 21.92], [7.204, -25.894, 22.417], [5.754, -25.045, 17.694], [5.761, -25.07, 15.973], [7.21, -25.894, 15.513], [4.311, -24.227, 18.945], [4.317, -22.557, 20.186], [4.316, -22.557, 21.92], [5.76, -23.391, 22.417], [4.327, -22.559, 17.708], [4.297, -22.547, 15.998], [5.738, -23.39, 15.393], [2.872, -21.722, 18.947], [2.869, -20.057, 20.185], [2.87, -20.056, 21.92], [4.315, -20.889, 22.416], [2.857, -20.057, 17.681], [2.866, -20.064, 15.954], [4.314, -20.891, 15.478], [10.09, -29.225, 18.945], [10.094, -27.56, 20.185], [10.094, -27.562, 21.92], [11.538, -28.396, 22.417], [10.1, -27.551, 17.683], [10.087, -27.553, 15.958], [11.519, -28.422, 15.418], [8.65, -26.73, 18.948], [8.65, -25.059, 20.187], [8.649, -25.06, 21.921], [10.094, -25.894, 22.417], [8.656, -25.059, 17.719], [8.638, -25.056, 16.015], [10.082, -25.866, 15.426], [7.202, -24.223, 18.943], [7.204, -22.559, 20.183], [7.205, -22.558, 21.919], [8.649, -23.391, 22.416], [7.198, -22.565, 17.671], [7.211, -22.55, 15.938], [8.661, -23.407, 15.455], [5.765, -21.723, 18.942], [5.76, -20.056, 20.185], [5.76, -20.055, 21.92], [7.205, -20.89, 22.416], [5.761, -20.054, 17.699], [5.76, -20.058, 15.975], [7.216, -20.873, 15.468], [4.312, -19.227, 18.945], [4.316, -17.555, 20.187], [4.316, -17.554, 21.921], [5.761, -18.388, 22.416], [4.313, -17.56, 17.721], [4.326, -17.545, 16.018], [5.742, -18.389, 15.456], [2.869, -16.719, 18.948], [2.869, -15.05, 20.186], [2.87, -15.051, 21.92], [4.316, -15.885, 22.416], [2.866, -15.041, 17.707], [2.87, -15.072, 15.996], [4.314, -15.891, 15.513], [11.539, -26.728, 18.941], [11.541, -25.061, 20.185], [11.539, -25.06, 21.921], [12.983, -25.894, 22.417], [11.546, -25.07, 17.685], [11.549, -25.06, 15.96], [13.014, -25.896, 15.425], [10.1, -24.225, 18.946], [10.094, -22.557, 20.185], [10.094, -22.557, 21.92], [11.538, -23.392, 22.416], [10.092, -22.558, 17.699], [10.096, -22.556, 15.976], [11.539, -23.394, 15.478], [8.646, -21.728, 18.944], [8.649, -20.056, 20.185], [8.649, -20.055, 21.919], [10.094, -20.889, 22.416], [8.649, -20.055, 17.724], [8.648, -20.056, 16.021], [10.074, -20.888, 15.468], [7.202, -19.216, 18.943], [7.204, -17.552, 20.183], [7.205, -17.553, 21.92], [8.649, -18.387, 22.416], [7.203, -17.544, 17.67], [7.208, -17.562, 15.937], [8.658, -18.407, 15.463], [5.764, -16.719, 18.943], [5.763, -15.052, 20.186], [5.76, -15.051, 21.92], [7.205, -15.886, 22.417], [5.776, -15.054, 17.695], [5.751, -15.047, 15.974], [7.218, -15.865, 15.394], [4.318, -14.22, 18.945], [4.313, -12.552, 20.185], [4.315, -12.549, 21.92], [5.76, -13.383, 22.416], [4.305, -12.562, 17.695], [4.324, -12.543, 15.974], [5.76, -13.383, 15.47], [2.869, -11.718, 18.943], [2.869, -10.046, 20.187], [2.87, -10.047, 21.92], [4.316, -10.881, 22.416], [2.866, -10.04, 17.719], [2.871, -10.062, 16.016], [4.311, -10.877, 15.514], [11.536, -21.72, 18.943], [11.54, -20.055, 20.184], [11.539, -20.055, 21.92], [12.983, -20.889, 22.417], [11.548, -20.06, 17.673], [11.528, -20.054, 15.94], [12.993, -20.909, 15.393], [10.099, -19.222, 18.944], [10.094, -17.554, 20.186], [10.094, -17.553, 21.92], [11.538, -18.388, 22.416], [10.093, -17.556, 17.699], [10.091, -17.553, 15.975], [11.544, -18.373, 15.461], [8.647, -16.724, 18.943], [8.649, -15.053, 20.186], [8.649, -15.051, 21.921], [10.094, -15.885, 22.416], [8.642, -15.06, 17.71], [8.667, -15.041, 16.001], [10.093, -15.884, 15.481], [0.004, 0.0, 12.995], [1.029, -4.813, 12.975], [2.224, -9.176, 12.979], [5.419, -5.996, 12.978], [3.024, -13.764, 12.986], [6.788, -10.782, 12.988], [7.504, -15.519, 12.987], [6.775, -18.018, 12.155], [9.322, -10.146, 12.157], [0.199, -7.324, 12.179], [3.669, -4.016, 12.18], [1.236, -11.868, 12.16], [4.803, -8.676, 12.18], [5.776, -13.348, 12.23], [4.953, -15.966, 11.389], [7.43, -8.102, 11.389], [8.462, -12.749, 11.389], [1.857, -2.026, 11.389], [-0.619, -9.89, 11.389], [2.889, -6.672, 11.389], [3.921, -11.32, 11.389], [3.096, -13.941, 10.373], [5.572, -6.077, 10.373], [6.604, -10.724, 10.373], [0.0, 0.0, 10.373], [7.636, -15.371, 10.373], [1.032, -4.647, 10.373], [2.064, -9.294, 10.373], [1.238, -11.915, 9.53], [3.715, -4.051, 9.53], [4.747, -8.698, 9.53], [6.81, -17.992, 9.53], [5.779, -13.345, 9.53], [9.287, -10.128, 9.53], [0.206, -7.268, 9.53], [-0.619, -9.89, 8.462], [1.857, -2.026, 8.462], [2.889, -6.672, 8.462], [4.953, -15.966, 8.462], [3.921, -11.32, 8.462], [7.43, -8.102, 8.462], [8.462, -12.749, 8.462], [7.636, -15.371, 7.673], [-1.445, -12.511, 7.673], [1.032, -4.647, 7.673], [3.096, -13.941, 7.673], [2.064, -9.294, 7.673], [5.572, -6.077, 7.673], [6.604, -10.724, 7.673], [5.779, -13.345, 6.997], [6.81, -17.992, 6.997], [9.287, -10.128, 6.997], [1.238, -11.915, 6.997], [0.206, -7.268, 6.997], [3.715, -4.051, 6.997], [4.747, -8.698, 6.997]]}}, {"contact_thickness": "9 planes", "contact_strains": [0.0212, 0.0212], "area_A2": 137.36, "weight": 0.5, "values": {"electron_barrier_eV": -0.038, "hole_barrier_eV": 2.415, "work_function_of_slab_underside_eV": 3.96, "vacuum_level_change_on_adding_sheet_eV": -0.538, "rigid_work_of_separation_J_per_m2": 0.583, "spacing_between_outer_planes_A": 2.59}, "largest_force_eV_per_A": 0.034, "structure_from_learned_potential": {"cell_A": [[-1.445, -12.511, 0.0], [10.113, -7.507, 0.0], [0.0, 0.0, 30.375]], "symbols": ["Mo", "N", "Si", "N", "N", "Si", "N", "Mo", "N", "Si", "N", "N", "Si", "N", "Mo", "N", "Si", "N", "N", "Si", "N", "Mo", "N", "Si", "N", "N", "Si", "N", "Mo", "N", "Si", "N", "N", "Si", "N", "Mo", "N", "Si", "N", "N", "Si", "N", "Mo", "N", "Si", "N", "N", "Si", "N", "Mo", "N", "Si", "N", "N", "Si", "N", "Mo", "N", "Si", "N", "N", "Si", "N", "Mo", "N", "Si", "N", "N", "Si", "N", "Mo", "N", "Si", "N", "N", "Si", "N", "Mo", "N", "Si", "N", "N", "Si", "N", "Mo", "N", "Si", "N", "N", "Si", "N", "Mo", "N", "Si", "N", "N", "Si", "N", "Mo", "N", "Si", "N", "N", "Si", "N", "Mo", "N", "Si", "N", "N", "Si", "N", "Mo", "N", "Si", "N", "N", "Si", "N", "Mo", "N", "Si", "N", "N", "Si", "N", "Mo", "N", "Si", "N", "N", "Si", "N", "Ta", "Ta", "Ta", "Ta", "Ta", "Ta", "Ta", "Ta", "Ta", "Ta", "Ta", "Ta", "Ta", "Ta", "Ta", "Ta", "Ta", "Ta", "Ta", "Ta", "Ta", "Ta", "Ta", "Ta", "Ta", "Ta", "Ta", "Ta", "Ta", "Ta", "Ta", "Ta", "Ta", "Ta", "Ta", "Ta", "Ta", "Ta", "Ta", "Ta", "Ta", "Ta", "Ta", "Ta", "Ta", "Ta", "Ta", "Ta", "Ta", "Ta", "Ta", "Ta", "Ta", "Ta", "Ta", "Ta", "Ta", "Ta", "Ta", "Ta", "Ta", "Ta", "Ta"], "positions_A": [[5.163, -24.921, 19.875], [5.164, -23.247, 21.137], [5.164, -23.248, 22.871], [6.61, -24.081, 23.372], [5.165, -23.245, 18.651], [5.169, -23.248, 16.98], [6.582, -24.068, 16.357], [3.717, -22.408, 19.875], [3.719, -20.744, 21.13], [3.719, -20.745, 22.869], [5.164, -21.578, 23.372], [3.714, -20.733, 18.567], [3.722, -20.759, 16.86], [5.172, -21.614, 16.351], [2.28, -19.911, 19.874], [2.278, -18.242, 21.135], [2.275, -18.243, 22.872], [3.72, -19.077, 23.374], [2.297, -18.239, 18.6], [2.268, -18.236, 16.904], [3.742, -19.057, 16.286], [9.498, -27.419, 19.881], [9.496, -25.748, 21.136], [9.498, -25.75, 22.872], [10.943, -26.583, 23.374], [9.493, -25.735, 18.624], [9.505, -25.773, 16.943], [10.944, -26.589, 16.426], [8.052, -24.91, 19.873], [8.055, -23.245, 21.13], [8.053, -23.248, 22.869], [9.498, -24.081, 23.374], [8.067, -23.244, 18.568], [8.045, -23.239, 16.862], [9.509, -24.105, 16.286], [6.616, -22.412, 19.875], [6.608, -20.744, 21.131], [6.608, -20.745, 22.868], [8.053, -21.579, 23.373], [6.607, -20.748, 18.593], [6.61, -20.744, 16.892], [8.07, -21.553, 16.333], [5.162, -19.916, 19.872], [5.165, -18.244, 21.135], [5.164, -18.243, 22.871], [6.61, -19.077, 23.372], [5.157, -18.254, 18.625], [5.188, -18.229, 16.944], [6.607, -19.071, 16.365], [3.72, -17.405, 19.88], [3.719, -15.737, 21.134], [3.72, -15.74, 22.871], [5.165, -16.574, 23.374], [3.708, -15.722, 18.598], [3.724, -15.752, 16.902], [5.175, -16.576, 16.424], [2.273, -14.909, 19.88], [2.276, -13.236, 21.136], [2.275, -13.238, 22.872], [3.721, -14.072, 23.374], [2.291, -13.238, 18.626], [2.257, -13.228, 16.946], [3.698, -14.065, 16.286], [10.948, -24.917, 19.88], [10.941, -23.249, 21.135], [10.942, -23.248, 22.872], [12.388, -24.081, 23.374], [10.936, -23.265, 18.6], [10.958, -23.241, 16.904], [12.391, -24.081, 16.331], [9.498, -22.416, 19.874], [9.495, -20.743, 21.136], [9.497, -20.745, 22.872], [10.943, -21.579, 23.374], [9.492, -20.736, 18.632], [9.504, -20.758, 16.954], [10.945, -21.573, 16.426], [8.05, -19.905, 19.874], [8.054, -18.239, 21.13], [8.054, -18.243, 22.868], [9.498, -19.076, 23.373], [8.059, -18.222, 18.583], [8.044, -18.228, 16.884], [9.472, -19.106, 16.309], [6.612, -17.409, 19.881], [6.611, -15.738, 21.135], [6.609, -15.74, 22.871], [8.054, -16.574, 23.372], [6.62, -15.737, 18.632], [6.6, -15.735, 16.955], [8.046, -16.533, 16.31], [5.164, -14.903, 19.874], [5.165, -13.239, 21.13], [5.164, -13.239, 22.868], [6.609, -14.071, 23.372], [5.16, -13.248, 18.567], [5.181, -13.232, 16.861], [6.63, -14.096, 16.331], [3.727, -12.404, 19.873], [3.72, -10.736, 21.131], [3.719, -10.736, 22.869], [5.164, -11.571, 23.372], [3.726, -10.736, 18.593], [3.725, -10.74, 16.892], [5.196, -11.55, 16.354], [2.274, -9.91, 19.874], [2.276, -8.236, 21.136], [2.275, -8.235, 22.872], [3.721, -9.068, 23.373], [2.273, -8.243, 18.634], [2.29, -8.225, 16.958], [3.694, -9.07, 16.335], [10.943, -19.909, 19.881], [10.941, -18.244, 21.131], [10.942, -18.243, 22.869], [12.387, -19.075, 23.373], [10.925, -18.247, 18.582], [10.942, -18.261, 16.883], [12.391, -19.086, 16.365], [9.5, -17.409, 19.868], [9.5, -15.741, 21.131], [9.498, -15.741, 22.869], [10.943, -16.575, 23.373], [9.514, -15.753, 18.583], [9.52, -15.735, 16.884], [10.988, -16.584, 16.31], [8.062, -14.905, 19.874], [8.054, -13.237, 21.131], [8.053, -13.239, 22.868], [9.498, -14.073, 23.372], [8.053, -13.233, 18.594], [8.061, -13.235, 16.893], [9.51, -14.069, 16.365], [0.126, 0.097, 14.013], [0.979, -4.528, 13.99], [1.907, -9.23, 14.015], [5.491, -6.181, 13.992], [3.228, -13.953, 13.991], [6.596, -10.708, 14.022], [7.653, -15.528, 14.017], [6.803, -18.037, 13.141], [9.295, -10.102, 13.134], [0.168, -7.242, 13.142], [3.714, -4.053, 13.233], [1.281, -11.896, 13.14], [4.716, -8.702, 13.13], [5.797, -13.363, 13.132], [4.953, -15.966, 12.413], [7.43, -8.102, 12.413], [8.462, -12.749, 12.413], [1.857, -2.026, 12.413], [-0.619, -9.89, 12.413], [2.889, -6.672, 12.413], [3.921, -11.32, 12.413], [3.096, -13.941, 11.363], [5.572, -6.077, 11.363], [6.604, -10.724, 11.363], [0.0, 0.0, 11.363], [7.636, -15.371, 11.363], [1.032, -4.647, 11.363], [2.064, -9.294, 11.363], [1.238, -11.915, 10.451], [3.715, -4.051, 10.451], [4.747, -8.698, 10.451], [6.81, -17.992, 10.451], [5.779, -13.345, 10.451], [9.287, -10.128, 10.451], [0.206, -7.268, 10.451], [-0.619, -9.89, 9.567], [1.857, -2.026, 9.567], [2.889, -6.672, 9.567], [4.953, -15.966, 9.567], [3.921, -11.32, 9.567], [7.43, -8.102, 9.567], [8.462, -12.749, 9.567], [7.636, -15.371, 8.441], [-1.445, -12.511, 8.441], [1.032, -4.647, 8.441], [3.096, -13.941, 8.441], [2.064, -9.294, 8.441], [5.572, -6.077, 8.441], [6.604, -10.724, 8.441], [5.779, -13.345, 7.744], [6.81, -17.992, 7.744], [9.287, -10.128, 7.744], [1.238, -11.915, 7.744], [0.206, -7.268, 7.744], [3.715, -4.051, 7.744], [4.747, -8.698, 7.744], [3.921, -11.32, 7.0], [4.953, -15.966, 7.0], [7.43, -8.102, 7.0], [-0.619, -9.89, 7.0], [8.462, -12.749, 7.0], [1.857, -2.026, 7.0], [2.889, -6.672, 7.0]]}, "structure_after_dft": {"cell_A": [[-1.445, -12.511, 0.0], [10.113, -7.507, 0.0], [0.0, 0.0, 30.375]], "symbols": ["Mo", "N", "Si", "N", "N", "Si", "N", "Mo", "N", "Si", "N", "N", "Si", "N", "Mo", "N", "Si", "N", "N", "Si", "N", "Mo", "N", "Si", "N", "N", "Si", "N", "Mo", "N", "Si", "N", "N", "Si", "N", "Mo", "N", "Si", "N", "N", "Si", "N", "Mo", "N", "Si", "N", "N", "Si", "N", "Mo", "N", "Si", "N", "N", "Si", "N", "Mo", "N", "Si", "N", "N", "Si", "N", "Mo", "N", "Si", "N", "N", "Si", "N", "Mo", "N", "Si", "N", "N", "Si", "N", "Mo", "N", "Si", "N", "N", "Si", "N", "Mo", "N", "Si", "N", "N", "Si", "N", "Mo", "N", "Si", "N", "N", "Si", "N", "Mo", "N", "Si", "N", "N", "Si", "N", "Mo", "N", "Si", "N", "N", "Si", "N", "Mo", "N", "Si", "N", "N", "Si", "N", "Mo", "N", "Si", "N", "N", "Si", "N", "Mo", "N", "Si", "N", "N", "Si", "N", "Ta", "Ta", "Ta", "Ta", "Ta", "Ta", "Ta", "Ta", "Ta", "Ta", "Ta", "Ta", "Ta", "Ta", "Ta", "Ta", "Ta", "Ta", "Ta", "Ta", "Ta", "Ta", "Ta", "Ta", "Ta", "Ta", "Ta", "Ta", "Ta", "Ta", "Ta", "Ta", "Ta", "Ta", "Ta", "Ta", "Ta", "Ta", "Ta", "Ta", "Ta", "Ta", "Ta", "Ta", "Ta", "Ta", "Ta", "Ta", "Ta", "Ta", "Ta", "Ta", "Ta", "Ta", "Ta", "Ta", "Ta", "Ta", "Ta", "Ta", "Ta", "Ta", "Ta"], "positions_A": [[5.145, -24.935, 19.929], [5.149, -23.264, 21.171], [5.149, -23.264, 22.906], [6.593, -24.097, 23.403], [5.149, -23.264, 18.702], [5.148, -23.264, 16.988], [6.581, -24.098, 16.458], [3.703, -22.425, 19.929], [3.704, -20.761, 21.171], [3.704, -20.762, 22.907], [5.148, -21.596, 23.403], [3.702, -20.751, 18.662], [3.706, -20.766, 16.927], [5.155, -21.607, 16.455], [2.262, -19.928, 19.932], [2.262, -18.26, 21.174], [2.26, -18.26, 22.909], [3.704, -19.094, 23.405], [2.274, -18.264, 18.683], [2.254, -18.256, 16.959], [3.718, -19.075, 16.384], [9.481, -27.434, 19.936], [9.482, -25.764, 21.174], [9.482, -25.766, 22.909], [10.927, -26.6, 23.405], [9.479, -25.757, 18.694], [9.482, -25.786, 16.979], [10.927, -26.605, 16.494], [8.036, -24.929, 19.93], [8.039, -23.264, 21.171], [8.038, -23.264, 22.907], [9.482, -24.097, 23.405], [8.049, -23.268, 18.663], [8.033, -23.263, 16.929], [9.492, -24.118, 16.381], [6.598, -22.431, 19.929], [6.593, -20.764, 21.174], [6.593, -20.762, 22.908], [8.038, -21.596, 23.405], [6.594, -20.765, 18.689], [6.592, -20.761, 16.964], [8.044, -21.582, 16.452], [5.148, -19.931, 19.93], [5.148, -18.261, 21.175], [5.148, -18.26, 22.909], [6.593, -19.094, 23.406], [5.143, -18.267, 18.696], [5.166, -18.251, 16.983], [6.596, -19.093, 16.476], [3.705, -17.422, 19.932], [3.703, -15.755, 21.174], [3.704, -15.757, 22.909], [5.148, -16.592, 23.405], [3.701, -15.742, 18.682], [3.704, -15.764, 16.958], [5.152, -16.591, 16.493], [2.256, -14.925, 19.932], [2.261, -13.255, 21.174], [2.26, -13.255, 22.909], [3.705, -14.089, 23.405], [2.269, -13.257, 18.695], [2.243, -13.245, 16.982], [3.682, -14.086, 16.382], [10.93, -24.935, 19.932], [10.926, -23.267, 21.173], [10.927, -23.264, 22.909], [12.372, -24.098, 23.404], [10.916, -23.274, 18.683], [10.934, -23.26, 16.959], [12.372, -24.098, 16.472], [9.481, -22.432, 19.932], [9.482, -20.762, 21.176], [9.483, -20.762, 22.91], [10.928, -21.596, 23.405], [9.48, -20.757, 18.704], [9.484, -20.77, 16.994], [10.924, -21.593, 16.494], [8.035, -19.925, 19.935], [8.038, -18.258, 21.176], [8.038, -18.259, 22.911], [9.483, -19.094, 23.407], [8.043, -18.251, 18.68], [8.035, -18.253, 16.954], [9.47, -19.11, 16.428], [6.594, -17.427, 19.936], [6.593, -15.757, 21.176], [6.593, -15.757, 22.91], [8.038, -16.591, 23.407], [6.599, -15.757, 18.704], [6.586, -15.756, 16.994], [8.031, -16.573, 16.433], [5.147, -14.921, 19.932], [5.148, -13.256, 21.171], [5.149, -13.255, 22.907], [6.593, -14.088, 23.405], [5.141, -13.263, 18.662], [5.152, -13.251, 16.928], [6.603, -14.102, 16.449], [3.708, -12.42, 19.93], [3.706, -10.753, 21.173], [3.705, -10.753, 22.908], [5.149, -11.587, 23.403], [3.705, -10.75, 18.689], [3.704, -10.754, 16.963], [5.155, -11.576, 16.458], [2.258, -9.923, 19.935], [2.26, -8.251, 21.176], [2.26, -8.251, 22.91], [3.705, -9.085, 23.405], [2.257, -8.256, 18.705], [2.264, -8.245, 16.995], [3.688, -9.086, 16.449], [10.928, -19.926, 19.936], [10.926, -18.261, 21.176], [10.927, -18.26, 22.911], [12.373, -19.094, 23.405], [10.917, -18.26, 18.68], [10.923, -18.265, 16.952], [12.37, -19.092, 16.475], [9.483, -17.426, 19.934], [9.484, -15.758, 21.176], [9.483, -15.757, 22.911], [10.928, -16.591, 23.407], [9.488, -15.766, 18.681], [9.49, -15.758, 16.955], [10.947, -16.594, 16.432], [8.042, -14.923, 19.935], [8.037, -13.254, 21.174], [8.038, -13.255, 22.908], [9.482, -14.089, 23.405], [8.035, -13.255, 18.689], [8.039, -13.254, 16.964], [9.481, -14.093, 16.475], [0.102, 0.023, 13.847], [0.995, -4.538, 13.878], [2.006, -9.215, 13.846], [5.496, -6.161, 13.876], [3.204, -13.978, 13.877], [6.605, -10.725, 13.853], [7.601, -15.459, 13.844], [6.801, -18.024, 13.041], [9.288, -10.112, 13.021], [0.184, -7.242, 13.042], [3.714, -4.053, 13.072], [1.273, -11.908, 13.042], [4.734, -8.706, 13.018], [5.79, -13.353, 13.02], [4.953, -15.966, 12.334], [7.43, -8.102, 12.334], [8.462, -12.749, 12.334], [1.857, -2.026, 12.334], [-0.619, -9.89, 12.334], [2.889, -6.672, 12.334], [3.921, -11.32, 12.334], [3.096, -13.941, 11.246], [5.572, -6.077, 11.246], [6.604, -10.724, 11.246], [0.0, 0.0, 11.246], [7.636, -15.371, 11.246], [1.032, -4.647, 11.246], [2.064, -9.294, 11.246], [1.238, -11.915, 10.368], [3.715, -4.051, 10.368], [4.747, -8.698, 10.368], [6.81, -17.992, 10.368], [5.779, -13.345, 10.368], [9.287, -10.128, 10.368], [0.206, -7.268, 10.368], [-0.619, -9.89, 9.535], [1.857, -2.026, 9.535], [2.889, -6.672, 9.535], [4.953, -15.966, 9.535], [3.921, -11.32, 9.535], [7.43, -8.102, 9.535], [8.462, -12.749, 9.535], [7.636, -15.371, 8.396], [-1.445, -12.511, 8.396], [1.032, -4.647, 8.396], [3.096, -13.941, 8.396], [2.064, -9.294, 8.396], [5.572, -6.077, 8.396], [6.604, -10.724, 8.396], [5.779, -13.345, 7.692], [6.81, -17.992, 7.692], [9.287, -10.128, 7.692], [1.238, -11.915, 7.692], [0.206, -7.268, 7.692], [3.715, -4.051, 7.692], [4.747, -8.698, 7.692], [3.921, -11.32, 6.968], [4.953, -15.966, 6.968], [7.43, -8.102, 6.968], [-0.619, -9.89, 6.968], [8.462, -12.749, 6.968], [1.857, -2.026, 6.968], [2.889, -6.672, 6.968]]}}], "notes_on_the_results": {"notes": ["in the slab's own method the sheet's conduction edge lies at −0.12 eV from the Fermi level, so with 0.1 eV of smearing electrons enter that band and hold the Fermi level there; the electron barrier uses HSE06's edge with its spin–orbit shift, which lies at +0.07 eV from that one", "some of the sheet's atoms lie about a bond's length from the contact's, so mixed states may lie in its gap"]}, "run_times": ["starting structure from the learned potential PET-MAD, 2 runs (189 to 196 atoms): 171 to 172 s each on 16 vCPUs (AMD EPYC).", "r²SCAN+rVV10 relaxation in our DFT code, 2 runs (189 to 196 atoms): 675 to 2,602 s each on 60 vCPUs (AMD EPYC, Intel Xeon).", "r²SCAN+rVV10 single point in our DFT code, 2 runs (189 to 196 atoms): 252 to 874 s each on 60 vCPUs (AMD EPYC, Intel Xeon).", "r²SCAN+rVV10 single points on the whole and its two parts in our DFT code, 2 runs (189 to 196 atoms): 332 to 410 s each on 60 vCPUs (AMD EPYC)."]}